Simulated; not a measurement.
{"formula": "C11H9CeN2O7", "space_group": "P-1", "property": "band gap and magnetic moments under pressure", "method": {"name": "r²SCAN+rVV10, from cells of slightly less and more volume with the shape and atoms relaxed, at 0 K", "program": "dft", "known_error": "In our tests of r²SCAN on nine mostly stiff crystals without moments, the gap's dE/d ln V was on average 1.0 eV from the measured one and its dE/dP 7 meV per GPa, though a soft crystal's error per GPa can be many times that, and those tests say nothing of a magnet's slopes."}, "notes": ["Its molecules, chains or layers are only weakly bound to one another, so the modulus, and any slope per GPa, is rough.", "The remaining notes are on the crystal's structure and ground state.", "r²SCAN leaves the 4f electron of trivalent Ce at the Fermi level, which can make an insulator a metal. A partly filled 4f shell has several states in r²SCAN, and a calculation can end in one that is up to 0.1 eV per atom above the lowest.", "r²SCAN+rVV10 can choose the wrong magnetic order, or give one to a crystal that really has none."], "caution": "Some of these results are doubtful; see the notes after them.", "values": {"gap_slope_with_pressure_meV_per_GPa": null, "gap_slope_with_log_volume_eV": null, "least_direct_gap_slope_with_log_volume_eV": null, "log_moment_slope_with_log_volume": null, "hydrostatic_bulk_modulus_GPa": 24.1}, "structure": {"cell": {"a": 7.449, "b": 8.798, "c": 9.684, "alpha": 86.08, "beta": 86.81, "gamma": 85.96}, "sites": [["N", "2i", 0.1231, 0.3015, 0.2157], ["N", "2i", 0.1403, 0.7543, 0.8597], ["H", "2i", 0.091, 0.7669, 0.6443], ["H", "2i", 0.204, 0.7157, 0.1512], ["H", "2i", 0.2759, 0.7753, 0.8512], ["H", "2i", 0.2865, 0.7228, 0.4554], ["H", "2i", 0.3327, 0.1106, 0.7284], ["H", "2i", 0.3918, 0.4007, 0.0143], ["H", "2i", 0.3698, 0.8858, 0.4456], ["H", "2i", 0.3756, 0.0377, 0.8998], ["H", "2i", 0.4663, 0.8499, 0.1989], ["Ce", "2i", 0.3491, 0.3588, 0.3978], ["C", "2i", 0.017, 0.3469, 0.6425], ["C", "2i", 0.0369, 0.7128, 0.9758], ["C", "2i", 0.0397, 0.7429, 0.7494], ["C", "2i", 0.0638, 0.3497, 0.791], ["C", "2i", 0.073, 0.6966, 0.1151], ["C", "2i", 0.1298, 0.3208, 0.0724], ["C", "2i", 0.2334, 0.3834, 0.838], ["C", "2i", 0.2649, 0.37, 0.9791], ["C", "2i", 0.3834, 0.4434, 0.7465], ["C", "2i", 0.4375, 0.063, 0.797], ["C", "2i", 0.475, 0.0773, 0.2637], ["O", "2i", 0.1215, 0.2717, 0.5612], ["O", "2i", 0.1342, 0.5922, 0.3915], ["O", "2i", 0.3595, 0.4867, 0.619], ["O", "2i", 0.3691, 0.066, 0.3701], ["O", "2i", 0.3821, 0.78, 0.4875], ["O", "2i", 0.4671, 0.5423, 0.2035], ["O", "2i", 0.4872, 0.7923, 0.79]], "relaxed_in": "r²SCAN+rVV10", "starting_structure": "a measured one from the Crystallography Open Database"}, "ground_state": {"method": "r²SCAN+rVV10", "program": "dft", "energy_above_hull_meV_per_atom": 151, "band_gap_eV": 0.89, "magnetic_order": "ferromagnetic", "kind_of_order_is_decided_in_this_method": false}, "notes_on_the_results": {"notes": ["With 2% less and more volume (steps of 0.02 in ln V), and the shape and atoms relaxed, in the same magnetic order, the pressure changes by +0.50 and −0.46 GPa, which is a bulk modulus of 24.1 GPa. Each 1% of volume changes a by 0.29%, b by 0.59% and c by 0.17%, and the angles too.", "The r²SCAN+rVV10 gap changes by −12 meV when squeezed and by −51 meV when stretched. Those make no single slope. The squeezed side alone gives a dE/d ln V of 0.62 eV and the stretched side −2.55, and neither counts as a result.", "The least direct gap changes by −12 meV when squeezed and by −60 meV when stretched. Those make no single slope. The squeezed side alone gives a dE/d ln V of 0.62 eV and the stretched side −3.02, and neither counts as a result.", "The moments are too weak for a slope, at 0.036 μB per atom. From the squeezed cell to the stretched one, the integral of the spin density's size is 0.036, 0.036 and 0.036 μB per atom.", "The remaining notes are on the crystal's structure and ground state.", "The magnetic order is undecided, since the lowest states are too close to rank with confidence.", "The gap depends on the order: in r²SCAN+rVV10 and on the same k-points, another state, with opposed spins and no net moment, has a gap that is 0.06 eV wider.", "Beside the open 4f shell of trivalent Ce, the gap in r²SCAN+rVV10 usually opens at the 4f levels, and one of this size was typically a third of HSE06's in our tests."]}, "run_times": {"this_property": ["r²SCAN+rVV10 relaxation in a fixed cell, 8 runs (60 atoms, 60 k-points, spin-polarised): from 13 min (8 steps) to 45 min (10 steps) on 16 vCPUs, summing to 3.4 h.", "r²SCAN+rVV10 relaxation in a fixed cell (60 atoms, 60 k-points, spin-polarised, 5 steps): 22 min on 32 vCPUs (Intel Xeon).", "r²SCAN+rVV10 relaxation in a fixed cell, with its SCF unconverged (60 atoms, 60 k-points, spin-polarised): 11 min on 16 vCPUs (Intel Xeon).", "r²SCAN+rVV10 single point with band energies, 3 runs (60 atoms, 60 k-points, spin-polarised): from 2.9 min (bands at 65 k-points) to 3.9 min (bands at 68 k-points) on 16 vCPUs (Intel Xeon), summing to 10 min.", "Together these used 72 vCPU-hours."]}}